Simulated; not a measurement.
{"formula": "BaIn2Sn2", "space_group": "I4/mmm", "property": "electric field gradients and quadrupole couplings", "method": {"name": "r²SCAN", "program": "dft", "known_error": "In our tests on 74 crystals, 83 quadrupole couplings of various elements lay typically 10% from the measured ones, and within 25% four times in five, though small ones can be far off."}, "notes": ["The gradients are for atoms at rest. Vzz is the tensor's principal value of largest size. A coupling is the size of eQVzz/h, for the isotope's tabulated quadrupole moment Q (Stone, IAEA, INDC(NDS)-0833, 2021).", "Spin–orbit coupling is left out, which can move the gradients at and beside In and Sn. In our tests it moved some heavy elements' by next to nothing, and Bi's in Bi₂Se₃ by over half.", "The remaining notes are on the crystal's structure and ground state.", "Another structure of this formula, one from OQMD in space group I4/mmm too but with its atoms arranged differently, lies 38 meV per atom below the crystal.", "r²SCAN puts grey tin, the reference for Sn, about 0.1 eV per atom too far below white tin, the metal (against the real difference in Mehl et al., arXiv:2010.07168). So a metal's formation energy can be about 0.1 eV too high for each Sn atom, as our fit to measured intermetallics also finds, with a wide scatter. That changes its energy above the hull only where elemental Sn is a competing phase."], "caution": "Some of these results are doubtful; see the notes after them.", "structure": {"cell": {"a": 4.953, "c": 13.062}, "sites": [["Ba", "2a", 0, 0, 0], ["In", "4d", 0, 0.5, 0.25], ["Sn", "4e", 0, 0, 0.3821]], "relaxed_in": "r²SCAN", "starting_structure": "a calculated one from the Alexandria database"}, "values": {"sites": {"Ba": {"Vzz_1e21_V_per_m2": 2.59, "asymmetry": 0.0, "isotope": "137Ba", "quadrupole_coupling_size_MHz": 14.8, "highest_NQR_line_MHz": 7.4}, "In": {"Vzz_1e21_V_per_m2": -2.36, "asymmetry": 0.0, "Vzz_axis": "along c", "isotope": "115In", "quadrupole_coupling_size_MHz": 44.0, "highest_NQR_line_MHz": 7.33}, "Sn": {"Vzz_1e21_V_per_m2": 8.7, "asymmetry": 0.0}}}, "ground_state": {"method": "r²SCAN", "program": "dft", "energy_above_hull_meV_per_atom": 55, "magnetic_order": "none"}, "notes_on_the_results": {"notes": ["By Löwdin's projections, In's p orbital along the axis of Vzz holds 0.67 electrons, and the two across it 0.59 each on average. These counts move charge from anions to cations, so they compare only between sites with like neighbours, and to about 0.03 electron. In our tests an imbalance of under 0.2 electron followed the gradient poorly.", "At Ba and Sn, a coarser mesh of k-points may change the gradient by up to a quarter, or by 0.04 × 10²¹ V/m² where it is small."]}, "run_times": {"this_property": ["r²SCAN single point with electric field gradients (5 atoms, 3,087 k-points): 10 s on 16 vCPUs (Intel Xeon).", "r²SCAN single point with electric field gradients (5 atoms, 1,200 k-points): 21 s on 4 vCPUs (Intel Xeon).", "r²SCAN single point (5 atoms, 576 k-points): 18 s on 4 vCPUs (Intel Xeon).", "Together these used 5.3 vCPU-minutes."]}}